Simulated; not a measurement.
{"title": "The residual resistivity of Mo (bcc) with Cr on sites of Mo, 6.0 for each 100 of all its sites", "composition, at.%": {"Mo": 94.0, "Cr": 6.0}, "the perfect crystal": "Mo (bcc), Im-3m (229)", "series": ["The residual resistivity of Mo (bcc) with Cr on sites of Mo", "The residual resistivity of Mo (bcc) with defects, about 6 for each 100 of all the crystal's sites", "The residual resistivity of metals with Cr on sites of the host, about 6 for each 100 of all the crystal's sites"], "method": "The Kubo–Greenwood formula, summed by our own script on the levels and velocities of plane-wave PAW DFT in VASP 6.6.1, in PBEsol, r²SCAN and LDA, all on structures that PBEsol relaxed at 400 eV on 2×2×2 k-points. Each method has one self-consistent run on each cell, on 8 other inequivalent k-points, at 400 eV, with a Gaussian smearing of 0.1 eV and the PBE PAW datasets Cr_pv and Mo. The moments are collinear and began parallel, but were free to turn over, and no other magnetic order was tried. Each spin's resistivity is fitted alone, and the two are combined in parallel, as if no spin flipped. PBEsol comes first, since r²SCAN tends to overestimate metals' moments. Since weak moments are easily lost, each run's charge first settled without spin, and moments of 1.5 μB on each Cr then had 20 steps of plain mixing, before Pulay's. The atoms' relaxation lacked that care, and may have had smaller moments or none. The perfect crystal was run without spin. A periodic cell conducts perfectly by itself, so each one's conductivity, as a mean over directions, was summed with an added scattering rate η of 0.1 to 0.5 eV (a Lorentzian's half width), and fitted to 1/(ρ + aη) + cη. The result is the cells' mean ρ, and the extrapolation is our own. The atoms are at rest, so it leaves out phonons, as well as grain boundaries, surfaces, spin–orbit coupling and localisation beyond the cell.", "structures found by": "Three supercells of different shapes each had 200 Mo sites. In each, 12 random Mo atoms were replaced by Cr. Each cell was shaken and relaxed on the learned potential PET-MAD, and PBEsol then relaxed its atoms and its cell. The disorder is frozen in, and wasn't annealed. We didn't calculate whether the crystal would hold so much, or would hold it in this form, so a real film may instead have other defects, clusters or a second phase.", "our tests": "We compared about 680 of our results with about 3 defects for each 100 sites, in PBEsol, with the dilute limit by another method and program, which they needn't match exactly. In hosts with ample carriers, about 530 defects with no spin gave a median of 0.99 times that limit, with four fifths between 0.78 and 1.22 times, and all between 0.3 and 2.5. Another 70 weak scatterers, whose limit is under 5 µΩ·cm, gave 0.8 to 2.3 times, and 34 that were run with spin 0.2 to 1.9. In semimetals and other hosts with few carriers, 46 gave 0.1 to 3.3 times. That leaves out the cases that we call unresolved and ten whose guests lay in another place, and no larger amount was compared. The functionals share these errors, so their spread is no bound on them.", "lab check": "This method narrowly passed its lab check on crystals. r²SCAN (or PBEsol, for three with moments) was off by a factor of 1.32 on average, where our limit for passing is 1.35, against the measured residual resistivities of 21 crystals with 2 to 26% of vacancies or solutes. It gave 0.6 to 1.3 times the measured value, but 3.5 times for one nitride whose perfect crystal is unstable. It put in the right order all ten pairs that differ only in amount, and whose measured values differ by over 20%. None had interstitials or exchanged atoms, and none was of NiAl, TiN, Ru, Mo, Rh or Ir.", "doubts": ["Its moments began parallel, and its electrons' spins never flip. Unaligned moments or spin–orbit coupling could raise the value. r²SCAN tends to overestimate metals' moments.", "Some of these results are doubtful; see the notes after them."], "results": {"PBEsol": {"the residual resistivity, in µΩ·cm": 1.1, "the same from each cell alone, µΩ·cm": [0.95, 0.98, 1.2], "the same from η of 0.2 to 0.6 eV, µΩ·cm": 1.4, "the same for each spin alone, along the starting moments and against them, as a mean over the cells with spin, µΩ·cm": [2.1, 2.1], "the same for the perfect crystal, which should give zero, µΩ·cm": 0.1, "states at the Fermi level, per eV and atom": 0.58, "the perfect crystal's states there": 0.57, "mean and largest size of an atom's moment, μB": [0.0, 0.01], "each cell's net moment and the sum of its atoms' moments' sizes, μB": [[0.0, 0.0], [0.0, 0.0], [0.0, 0.0]]}, "r²SCAN": {"the residual resistivity, in µΩ·cm": 1.3, "the same from each cell alone, µΩ·cm": [1.2, 1.1, 1.6], "the same from η of 0.2 to 0.6 eV, µΩ·cm": 1.6, "the same for each spin alone, along the starting moments and against them, as a mean over the cells with spin, µΩ·cm": [3.2, 2.2], "the same for the perfect crystal, which should give zero, µΩ·cm": 0.1, "states at the Fermi level, per eV and atom": 0.53, "the perfect crystal's states there": 0.52, "mean and largest size of an atom's moment, μB": [0.03, 0.67], "each cell's net moment and the sum of its atoms' moments' sizes, μB": [[0.3, 4.8], [0.8, 8.1]]}, "LDA": {"the residual resistivity, in µΩ·cm": 1.1, "the same from each cell alone, µΩ·cm": [0.96, 1.0, 1.3], "the same from η of 0.2 to 0.6 eV, µΩ·cm": 1.4, "the same for each spin alone, along the starting moments and against them, as a mean over the cells with spin, µΩ·cm": [2.2, 2.2], "the same for the perfect crystal, which should give zero, µΩ·cm": 0.1, "states at the Fermi level, per eV and atom": 0.58, "the perfect crystal's states there": 0.57, "mean and largest size of an atom's moment, μB": [0.0, 0.0], "each cell's net moment and the sum of its atoms' moments' sizes, μB": [[0.0, 0.0], [0.0, 0.0], [0.0, 0.0]]}}, "the methods' range, as % of their mean": 17, "the resistivity over the number of defects for each 100 of all the sites, µΩ·cm": {"PBEsol": 0.18, "r²SCAN": 0.22, "LDA": 0.18}, "each element's rough share of the states at the Fermi level within the atoms' spheres, in PBEsol, %": {"Mo": 89, "Cr": 11}, "the relaxed cells, in PBEsol": {"density, g/cm³": 10.3, "the perfect crystal's density, g/cm³": 10.5, "swelling over the perfect crystal with as many sites, % by volume (unsure by 0.5 points or more)": -1.4, "the largest principal strain of any cell against the perfect crystal, at equal volumes, % (unsure by up to 2 points)": 0.1, "rms move of the atoms from their sites, Å": 0.03, "shortest and typical distance from an atom of the first element to the nearest of the second, Å": {"Cr–Cr": [2.64, 3.15], "Cr–Mo": [2.61, 2.64], "Mo–Mo": [2.62, 2.67]}}, "the first cell": {"vectors, Å": [[-3.117, -6.219, -12.432], [3.117, -12.419, 6.207], [-13.999, -1.547, 4.651]], "atoms, Å": [["Cr", -4.67, -17.09, -4.68], ["Cr", -7.78, -17.07, 1.55], ["Cr", -1.54, -13.96, -1.54], ["Cr", 0.0, -12.42, -0.01], ["Cr", -9.33, -9.29, -0.01], ["Cr", -9.33, -6.23, -0.01], ["Cr", -9.34, -12.42, 6.2], ["Cr", -1.55, -4.66, -1.53], ["Cr", 0.0, -9.31, 3.1], ["Cr", -4.66, -7.76, 4.65], ["Cr", -1.55, -4.67, 1.52], ["Cr", -10.9, -4.66, 4.64], ["Mo", -9.33, -18.64, -3.12], ["Mo", -7.76, -17.08, -4.68], ["Mo", -6.22, -15.53, -6.23], ["Mo", -6.21, -18.62, -3.14], ["Mo", -3.13, -15.55, -6.23], ["Mo", -1.58, -14.0, -7.79], ["Mo", -1.58, -17.09, -4.68], ["Mo", -14.01, -13.98, -4.68], ["Mo", -12.47, -12.42, -6.25], ["Mo", -14.01, -17.08, -1.58], ["Mo", -12.45, -15.53, -3.13], ["Mo", -10.89, -13.98, -4.68], ["Mo", -9.33, -12.44, -6.25], ["Mo", -7.78, -10.9, -7.78], ["Mo", -6.21, -9.34, -9.35], ["Mo", -4.67, -7.79, -10.89], ["Mo", -12.45, -18.64, -0.02], ["Mo", -10.89, -17.09, -1.57], ["Mo", -9.33, -15.53, -3.13], ["Mo", -7.78, -13.98, -4.7], ["Mo", -6.24, -12.45, -6.25], ["Mo", -4.67, -10.88, -7.81], ["Mo", -3.13, -9.34, -9.35], ["Mo", -7.77, -17.08, -1.55], ["Mo", -6.2, -15.55, -3.14], ["Mo", -4.67, -14.0, -4.68], ["Mo", -3.12, -12.44, -6.23], ["Mo", -1.56, -10.88, -7.78], ["Mo", -4.66, -17.08, -1.59], ["Mo", -3.11, -15.53, -3.12], ["Mo", -1.56, -13.99, -4.65], ["Mo", -0.01, -15.51, -3.1], ["Mo", -15.55, -9.34, -6.25], ["Mo", -14.01, -7.79, -7.78], ["Mo", -14.01, -10.87, -4.7], ["Mo", -12.46, -9.33, -6.24], ["Mo", -10.9, -7.77, -7.78], ["Mo", -14.0, -13.98, -1.56], ["Mo", -12.45, -12.42, -3.12], ["Mo", -10.89, -10.87, -4.67], ["Mo", -9.34, -9.32, -6.22], ["Mo", -7.78, -7.77, -7.78], ["Mo", -6.24, -6.2, -9.35], ["Mo", -12.44, -15.53, -0.01], ["Mo", -10.89, -13.97, -1.56], ["Mo", -9.33, -12.42, -3.12], ["Mo", -7.78, -10.88, -4.67], ["Mo", -6.22, -9.33, -6.23], ["Mo", -4.67, -7.77, -7.78], ["Mo", -3.12, -6.22, -9.33], ["Mo", -10.87, -17.07, 1.54], ["Mo", -9.32, -15.54, 0.0], ["Mo", -7.77, -13.98, -1.57], ["Mo", -6.22, -12.43, -3.12], ["Mo", -4.67, -10.88, -4.67], ["Mo", -3.11, -9.32, -6.23], ["Mo", -15.56, -9.32, -3.13], ["Mo", -6.23, -15.54, 0.0], ["Mo", -4.64, -13.98, -1.57], ["Mo", -3.09, -12.44, -3.1], ["Mo", -1.55, -10.88, -4.66], ["Mo", -3.09, -15.51, -0.03], ["Mo", -0.01, -12.44, -3.07], ["Mo", -0.01, -15.48, -0.02], ["Mo", -14.0, -7.76, -4.68], ["Mo", -12.44, -6.2, -6.21], ["Mo", -14.0, -10.87, -1.57], ["Mo", -12.44, -9.31, -3.12], ["Mo", -10.89, -7.74, -4.66], ["Mo", -9.35, -6.2, -6.21], ["Mo", -12.44, -12.42, 0.0], ["Mo", -10.87, -10.85, -1.55], ["Mo", -9.33, -9.31, -3.09], ["Mo", -7.78, -7.76, -4.66], ["Mo", -6.23, -6.21, -6.22], ["Mo", -4.67, -4.64, -7.78], ["Mo", -12.47, -15.5, 3.11], ["Mo", -10.89, -13.97, 1.55], ["Mo", -9.33, -12.4, 0.0], ["Mo", -7.79, -10.85, -1.55], ["Mo", -6.22, -9.32, -3.11], ["Mo", -4.66, -7.76, -4.66], ["Mo", -3.11, -6.2, -6.21], ["Mo", -9.32, -15.53, 3.09], ["Mo", -7.77, -13.99, 1.55], ["Mo", -6.21, -12.42, -0.01], ["Mo", -4.66, -10.87, -1.56], ["Mo", -3.11, -9.32, -3.11], ["Mo", -1.55, -7.76, -4.66], ["Mo", -6.23, -15.54, 3.09], ["Mo", -4.66, -13.97, 1.54], ["Mo", -3.06, -12.43, -0.02], ["Mo", -1.53, -10.9, -1.53], ["Mo", -13.99, -10.86, 1.55], ["Mo", -1.53, -13.95, 1.51], ["Mo", 1.55, -13.95, 1.53], ["Mo", -15.56, -6.2, -3.11], ["Mo", -13.99, -7.75, -1.56], ["Mo", -12.43, -6.19, -3.12], ["Mo", -12.42, -9.31, 0.0], ["Mo", -10.86, -7.75, -1.53], ["Mo", -9.35, -6.2, -3.1], ["Mo", -7.8, -4.66, -4.67], ["Mo", -12.45, -12.43, 3.12], ["Mo", -10.87, -10.85, 1.54], ["Mo", -7.81, -7.76, -1.53], ["Mo", -6.23, -6.21, -3.11], ["Mo", -4.67, -4.65, -4.66], ["Mo", -10.89, -13.95, 4.66], ["Mo", -9.33, -12.42, 3.11], ["Mo", -7.79, -10.85, 1.54], ["Mo", -6.24, -9.31, 0.0], ["Mo", -4.67, -7.76, -1.55], ["Mo", -3.09, -6.19, -3.09], ["Mo", -1.55, -4.65, -4.64], ["Mo", -9.33, -15.51, 6.2], ["Mo", -7.8, -13.96, 4.66], ["Mo", -6.22, -12.42, 3.1], ["Mo", -4.66, -10.86, 1.55], ["Mo", -3.1, -9.31, 0.0], ["Mo", -1.55, -7.75, -1.55], ["Mo", -4.67, -13.97, 4.65], ["Mo", -3.1, -12.41, 3.09], ["Mo", -1.52, -10.86, 1.55], ["Mo", 0.01, -9.33, 0.02], ["Mo", -1.54, -13.97, 4.64], ["Mo", 0.01, -12.4, 3.08], ["Mo", 1.55, -10.87, 1.55], ["Mo", -14.0, -4.65, -1.56], ["Mo", -14.0, -7.74, 1.56], ["Mo", -12.42, -6.2, 0.0], ["Mo", -10.88, -4.67, -1.56], ["Mo", -12.44, -9.31, 3.1], ["Mo", -10.86, -7.75, 1.52], ["Mo", -7.79, -4.67, -1.55], ["Mo", -6.22, -3.1, -3.11], ["Mo", -10.88, -10.88, 4.66], ["Mo", -9.33, -9.31, 3.08], ["Mo", -7.81, -7.76, 1.52], ["Mo", -6.24, -6.21, 0.0], ["Mo", -4.64, -4.66, -1.55], ["Mo", -3.1, -3.11, -3.1], ["Mo", -10.88, -13.96, 7.73], ["Mo", -7.79, -10.88, 4.66], ["Mo", -6.2, -9.3, 3.11], ["Mo", -4.66, -7.76, 1.57], ["Mo", -3.08, -6.18, 0.0], ["Mo", -7.79, -13.97, 7.74], ["Mo", -6.24, -12.42, 6.2], ["Mo", -4.66, -10.85, 4.65], ["Mo", -3.1, -9.3, 3.11], ["Mo", -1.54, -7.76, 1.56], ["Mo", -0.03, -6.18, 0.0], ["Mo", -3.09, -12.4, 6.21], ["Mo", -1.54, -10.85, 4.65], ["Mo", -0.01, -12.41, 6.21], ["Mo", 1.54, -10.86, 4.63], ["Mo", -14.01, -4.66, 1.56], ["Mo", -12.45, -6.2, 3.11], ["Mo", -10.88, -4.67, 1.55], ["Mo", -9.34, -3.13, -0.01], ["Mo", -12.46, -9.33, 6.21], ["Mo", -10.89, -7.74, 4.64], ["Mo", -9.35, -6.2, 3.09], ["Mo", -7.79, -4.68, 1.53], ["Mo", -6.22, -3.1, -0.01], ["Mo", -10.9, -10.88, 7.73], ["Mo", -9.33, -9.33, 6.19], ["Mo", -7.76, -7.76, 4.64], ["Mo", -6.21, -6.23, 3.11], ["Mo", -4.64, -4.66, 1.55], ["Mo", -3.07, -3.13, -0.01], ["Mo", -1.55, -1.57, -1.56], ["Mo", -9.34, -12.42, 9.28], ["Mo", -7.79, -10.88, 7.74], ["Mo", -6.2, -9.3, 6.18], ["Mo", -3.11, -6.22, 3.09], ["Mo", -0.01, -3.14, -0.01], ["Mo", -1.56, -7.78, 4.64], ["Mo", -0.02, -6.22, 3.08], ["Mo", -12.43, -3.12, 3.11], ["Mo", -12.45, -6.2, 6.18], ["Mo", -9.35, -3.12, 3.11], ["Mo", -7.78, -1.56, 1.55], ["Mo", -7.8, -4.66, 4.64], ["Mo", -6.22, -3.11, 3.1], ["Mo", -4.66, -1.54, 1.54], ["Mo", 0.0, -0.01, -0.01]]}, "notes_on_the_results": {"doubts": ["In PBEsol, r²SCAN and LDA a higher range of η moves the value by over 20%."]}, "run_times": ["relaxations with the learned potential PET-MAD, and not DFT, 4 runs (200 atoms): 18 to 41 s each on 4 vCPUs (AMD EPYC, Intel Xeon).", "PBEsol test for moments, in VASP, 3 runs (200 atoms): 2,882 to 5,764 s each on 32 vCPUs (AMD EPYC, Intel Xeon).", "PBEsol relaxation, in VASP, 8 runs (200 atoms): 509 to 3,032 s each on 32 vCPUs (AMD EPYC, Intel Xeon).", "r²SCAN single point with optical matrix elements, in VASP, 6 runs (200 atoms): 2,181 to 21,667 s each on 32 vCPUs (AMD EPYC, Intel Xeon).", "PBEsol single point with optical matrix elements, in VASP, 6 runs (200 atoms): 1,168 to 10,611 s each on 32 vCPUs (AMD EPYC, Intel Xeon).", "LDA single point with optical matrix elements, in VASP, 6 runs (200 atoms): 1,130 to 8,363 s each on 32 vCPUs (AMD EPYC, Intel Xeon)."]}